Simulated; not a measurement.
{"formula": "SrRh2Zn9", "space_group": "I4_1/amd", "property": "optical response and colour of a metal", "method": {"name": "r²SCAN", "program": "dft", "known_error": "In our tests on 21 metals, its reflectance near 633 nm missed the measured one by 4 percentage points in the median, but by 19 to 28 in copper, TiN and AuAl₂, and in an earlier test by 38 in VN."}, "notes": ["The spectrum is that of independent particles, without local fields or spin–orbit coupling. The free electrons' damping isn't calculated, but taken as 0.1 eV. The transitions between bands are smeared by 0.1 eV, and their lifetimes, which would smooth peaks and dips, are left out.", "A reflectance is a flat surface's at normal incidence, and the colour is that of its mirror reflection in daylight. They and ε are means over polarisations. The film is free-standing and has that mean ε, and the sunlight is AM1.5G. The sphere is far smaller than the wavelength, and a value for a range is a mean over photon energy.", "The lowest plasmon is taken as the first energy at which ε₁ rises through zero with an ε₂ under 2, or under 5 if that zero is sharp. The strongest peak of energy loss can lie far higher. Over 8 eV ε₁ often grazes zero, so the plasmon can be many eV wide, and another zero could have counted. Its energy hasn't been tested against measurement."], "structure": {"origin_choice": 2, "cell": {"a": 10.518, "c": 6.941}, "sites": [["Sr", "4a", 0, 0.75, 0.125], ["Rh", "8d", 0, 0, 0.5], ["Zn", "4b", 0, 0.25, 0.375], ["Zn", "32i", 0.1231, 0.0419, 0.1876]], "relaxed_in": "r²SCAN", "starting_structure": "a calculated one from the Alexandria database"}, "values": {"unscreened_plasma_energy_of_free_electrons_eV": 3.73, "least_unscreened_plasma_energy_over_polarisations_eV": 3.67, "polarisation_of_plasmon_and_onset": "none, as they are those of the mean ε", "lowest_plasmon_eV": 12.29, "interband_onset_eV": null, "reflectance_percent": {"450 nm": 60, "550 nm": 60, "633 nm": 62, "650 nm": 63}, "permittivity_at_633_nm": {"ε1": -7.8, "ε2": 16}, "interband_ε2": {"0.5 eV": 130, "0.75 eV": 76, "1 eV": 44, "1.25 eV": 29, "1.5 eV": 23, "2 eV": 16, "3 eV": 12, "5 eV": 5.0}, "plasmonic_quality_−ε1/ε2_at_633_nm": 0.48, "colour_CIELAB": {"L*": 82, "a*": 0, "b*": 1, "C*": 1}, "sunlight_absorbed_by_an_opaque_piece_percent": 31, "daylight_through_a_10_nm_film_percent": 25, "width_of_hyperbolic_range_eV": 0.0, "absorption_of_a_small_sphere_in_water_um2_per_um3": {"400 to 700 nm": 18, "700 to 1350 nm": 4.2}, "mean_interband_ε2_from_800_to_2500_nm": 53}, "ground_state": {"method": "r²SCAN", "program": "dft", "energy_above_hull_meV_per_atom": 5, "magnetic_order": "none"}, "notes_on_the_results": {"notes": ["The free electrons' plasma energy is 3.73 eV (3.7 across c and 3.9 along c). With the transitions between bands, the lowest plasmon lies at 12.29 eV, where the mean ε₁ rises through zero and ε₂, with the free electrons' part, is 1.1.", "The mean ε₂ of the transitions between bands is already over 1 at 0.3 eV, the lowest energy that is looked at, so no onset is given. A clear window, in which it stays under 1 just above the plasmon, is looked for only where the plasmon lies under 5 eV.", "At 633 nm, by axis, ε is −9.9 + 16i across c and −3.4 + 16i along c. Depending on the polarisation, it reflects 65% across c and 55% along c, a contrast of 10 points.", "The absorption of a small sphere of it in water has no strong, clear peak between 0.5 and 5 eV, but rises to 96 μm² per μm³ by 5 eV. The sphere's plasmon needs ε₁ near −3.5 and a small ε₂."]}, "run_times": {"this_property": ["r²SCAN single point with independent-particle optics (24 atoms, 160 k-points, 80-point k-mesh for the optics, 300 bands, k·p interpolation between the k-points): 5.5 min on 4 vCPUs (Intel Xeon)."]}}